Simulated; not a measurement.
{"formula": "Ti3NbGa2N2", "space_group": "P3m1", "property": "orbital make-up of the electronic states", "method": {"name": "r²SCAN, with Löwdin's projections of the states", "program": "our DFT code", "known_error": "In our tests on 61 crystals, our DFT code and VASP agreed within 0.05 eV on a centre and 1 point on a share nine times in ten, but another choice of orbitals often changes a share by 10 to 60% of itself, and typically moves a centre by 0.1 eV, or by 0.3 for an early metal's d and 0.7 for a metal's p."}, "notes": ["Our DFT code projects the states on free atoms' orbitals, made orthogonal by Löwdin's method, and our own script averages over energy, so counts and shares are approximate.", "A shell's centre is the mean energy of the middle 80% of its filled states, over all its element's atoms, and its marks are the means around their 10% and 90% points. Its count includes its share of the bonds, so a formally empty shell has one too.", "What a shell has below the lowest energy that is counted, as in the 2s bands of N, O and F, is left out, so its count can be short.", "Energies are from the Fermi level, and states are counted down to −12 eV, or −17 for Ga 4s. A shell may have gaps between its marks, so its centre is a mean and needn't be a level. Weight in a distant band can pull a mark far out, and the centre too.", "Densities of states are of both spins, and are converged to about 5%, except beside narrow peaks and in dips. Those at the Fermi level are averaged over about 0.1 eV, so beside a steep edge they take in its tail.", "The rest of the states lies in shells that aren't named, such as most elements' outer s, or in no orbital, as between the atoms. Most metals' empty p shells aren't projected on, so their neighbours' counts and shares take in part of that weight."], "values": {"filled_shells": {"Ti 3d": {"electrons_per_atom": 2.7, "centre_eV": -2.73, "lower_mark_eV": -6.3, "upper_mark_eV": -0.4}, "Nb 4d": {"electrons_per_atom": 3.9, "centre_eV": -3.22, "lower_mark_eV": -6.8, "upper_mark_eV": -0.8}, "Ga 4s": {"electrons_per_atom": 1.2, "centre_eV": -6.5, "lower_mark_eV": -9.4, "upper_mark_eV": -3.2}, "Ga 4p": {"electrons_per_atom": 2.2, "centre_eV": -3.15, "lower_mark_eV": -7.6, "upper_mark_eV": -1.3}, "N 2p": {"electrons_per_atom": 4.1, "centre_eV": -5.92, "lower_mark_eV": -7.1, "upper_mark_eV": -4.6}}, "states_at_the_fermi_level_per_eV_per_atom": 0.48, "mean_states_per_eV_per_atom_in_ranges_from_the_fermi_level": {"−1.5 to 0 eV": 0.37, "−0.3 to 0 eV": 0.45, "0 to 0.3 eV": 0.45, "0 to 1.5 eV": 0.66}, "shares_at_the_fermi_level_percent": {"Ti 3d": 68, "Nb 4d": 18, "Ga 4p": 8, "N 2p": 3, "the rest": 3}, "states_at_the_fermi_level_per_eV_per_atom_of_its_element": {"Ti 3d": 0.87, "Nb 4d": 0.69, "Ga 4s": 0.007, "Ga 4p": 0.15, "N 2p": 0.059}}, "structure": {"cell": {"a": 3.011, "c": 13.424}, "sites": [["Ti", "1a", 0, 0, 0], ["Ti", "1a", 0, 0, 0.3214], ["Ti", "1b", "1/3", "2/3", 0.493], ["Nb", "1b", "1/3", "2/3", 0.8193], ["Ga", "1a", 0, 0, 0.6536], ["Ga", "1b", "1/3", "2/3", 0.1606], ["N", "1c", "2/3", "1/3", 0.4068], ["N", "1c", "2/3", "1/3", 0.9187]], "relaxed_in": "r²SCAN", "starting_structure": "a calculated one from the Open Quantum Materials Database"}, "ground_state": {"method": "r²SCAN", "program": "our DFT code", "energy_above_hull_meV_per_atom": 63, "magnetic_order": "none"}, "notes_on_the_results": {"notes": ["Within 1.5 eV of the Fermi level the density of states, per eV and atom and averaged over about 0.1 eV, is highest (0.98) at the upper end of that range. Within 1.5 eV of the Fermi level it is lowest (0.23) at −0.55 eV."]}, "run_times": {"this_property": ["Our DFT code, r²SCAN single point with density of states (8 atoms, 588 k-points, 3,125-point k-mesh for the density of states): 25 s on 16 vCPUs (AMD EPYC)."]}}